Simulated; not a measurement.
{"subject": "Segregation of H to the coincidence interface of W(001) with TiN(001)", "series": ["Guests at the coincidence interface of W(001) with TiN(001), in which the guest changes", "H at the interfaces of W (bcc), in which the other material or the faces that meet changes"], "method": "Plane-wave PAW r²SCAN, at a cutoff of 510 eV, with no spin–orbit coupling, zero-point energy or entropy. The periodic cell has 143 sites and one guest for every 0.80 nm² of the interface, 9.0 Å from its images. Its size is fixed, and its second interface, whose atoms are held, is 14.6 Å away across the W. The learned potential PET-MAD proposed forms at the interface from 90 starts. r²SCAN relaxed 14 of those forms, mostly the likeliest to be lowest. The perfect crystal, in a cell of 128 sites, was searched likewise. The starts had the guest both on sites and in holes, and an atom that it replaces goes to the perfect crystal. The interface has more symmetry than the whole cell, so some of the forms that were relaxed may be near copies. Only the lowest of any that match is listed. A guest beside a vacancy wasn't tried, and a large one may lie lower there. Nor was it tried on the sites of the TiN or inside that, where it may lie lower. Relaxations ran to 0.015 eV/Å, looser than the program's default, on 5 k-points with a Gaussian smearing of 0.25 eV. Each energy is a single point on 30 k-points, at a smearing of 0.15 eV, with a search for lower electronic states, extrapolated to no smearing. In those the program solves a few k-points and interpolates to the rest, which isn't its default, and the search's trials take a coarser mesh. The other cells' meshes are about as dense. The other methods are such single points on r²SCAN's lowest structures, scaled to their own volume of W: PBEsol (480 eV, lengths × 0.9952) and RPBE (480 eV, lengths × 1.0091). Neighbours are an element's atoms up to 1.25 times as far as its nearest. A segregation energy is a form's energy less that of the guest's lowest form in the perfect crystal, so a negative one means that the interface binds it. Whether the guest would dissolve or precipitate isn't tested.", "known_errors": "In our tests on 6 cases at interfaces, twice the area moved the lowest segregation energy by 0.04 eV on average (8% of the mean size, and at most 0.11 eV), and the change in the work of separation by 0.07 eV on average (8% of the mean size, and at most 0.18 eV). Harder searches on other potentials found a form over 0.05 eV lower, in the bulk or at the interface, in none of 20 random cases, and on the faces in 4 of 20. None of those tests had a compound wire or SiO2. ", "lab_check": "Too few measurements could be compared to pass or fail our segregation energies at interfaces. Against the only one, a loosely measured enthalpy at Al's interface with Al₂O₃, r²SCAN bound the guest too weakly, by 57% of the measured size.", "clean_interface": {"method": "r²SCAN", "surface_cells_of_wire_and_partner": [8, 9], "angle_between_their_shortest_lattice_vectors_deg": 45.0, "wire_strain_percent": 0, "partner_principal_strains_percent": [-0.2, -0.2], "wire_thickness_A": 14.6, "partner_thickness_A": 8.7, "wire_atoms_in_a_full_layer": 8, "wire_atoms_added_at_the_interface": -1, "wires_outer_layers": [{"atoms": 7, "spacing_from_the_partners_first_layer_A": 2.14}], "pairs_across_the_interface": {"W-N": {"shortest_A": 2.17, "within_2.8_A": {"pairs_per_nm2": 8.7, "mean_A": 2.23}}, "W-Ti": {"shortest_A": 2.57, "within_3.86_A": {"pairs_per_nm2": 39.8, "mean_A": 3.21}}}, "work_of_separation_J_m2": 2.54, "parted_face": "The faces keep the interface's own arrangement or number of atoms, so they aren't both perfect.", "work_of_adhesion_against_a_perfect_face_J_m2": 2.47, "work_of_parting_one_layer_within_the_wire_J_m2": 5.62, "found_by": "learned potentials' searches over translations and the number of the wire's atoms, with the lowest forms relaxed in r²SCAN. The orientation and termination were chosen, and the interface was kept sharp."}, "in_the_perfect_crystal": [{"form": "interstitial", "r²SCAN": {"nearest_site_of_the_clean_cell_A": 1.77, "guest_to_neighbours_A": {"W": [1.83, 1.83, 1.83, 1.83]}, "guest_Voronoi_volume_A3": 8.8, "largest_move_of_the_host_A": 0.06, "guest_Bader_charge_e": -0.59}}], "at_the_interface": [{"form": "interstitial, 1.4 Å from the plane", "r²SCAN": {"nearest_site_of_the_clean_cell_A": 1.88, "guest_to_neighbours_A": {"W": [1.9, 2.0, 2.0], "Ti": [2.61]}, "guest_Voronoi_volume_A3": 13.8, "largest_move_of_the_host_A": 0.05, "guest_Bader_charge_e": -0.48, "segregation_energy_eV": -1.22}}, {"form": "interstitial, 0.7 Å from the plane", "r²SCAN": {"nearest_site_of_the_clean_cell_A": 1.88, "guest_to_neighbours_A": {"W": [1.88, 1.9, 2.06], "Ti": [2.07], "N": [2.29, 2.69]}, "guest_Voronoi_volume_A3": 10.0, "largest_move_of_the_host_A": 0.05, "guest_Bader_charge_e": -0.47, "segregation_energy_eV": -1.19}}, {"form": "interstitial, 1.5 Å from the plane", "r²SCAN": {"nearest_site_of_the_clean_cell_A": 1.86, "guest_to_neighbours_A": {"W": [1.89, 1.97, 1.97]}, "guest_Voronoi_volume_A3": 13.5, "largest_move_of_the_host_A": 0.06, "guest_Bader_charge_e": -0.46, "segregation_energy_eV": -1.14}}, {"form": "interstitial, 0.7 Å from the plane", "r²SCAN": {"nearest_site_of_the_clean_cell_A": 1.86, "guest_to_neighbours_A": {"W": [1.9, 1.91, 2.01], "Ti": [2.19], "N": [2.26, 2.7]}, "guest_Voronoi_volume_A3": 10.1, "largest_move_of_the_host_A": 0.05, "guest_Bader_charge_e": -0.46, "segregation_energy_eV": -1.13}}, {"form": "in place of W, 1.5 Å from the plane", "r²SCAN": {"site_without_the_guest": {"neighbours": "1 N at a mean 2.17 Å, 7 W at a mean 2.87 Å and 3 Ti at a mean 2.94 Å", "Voronoi_volume_A3": 16.2}, "guest_off_that_site_A": 1.21, "guest_to_neighbours_A": {"W": [1.83, 1.83]}, "guest_Voronoi_volume_A3": 16.6, "largest_move_of_the_host_A": 0.29, "guest_Bader_charge_e": -0.45, "segregation_energy_eV": -1.13}}], "lowest_form": {"segregation_energy_eV": {"r²SCAN": -1.22, "PBEsol": -1.18, "RPBE": -1.14}, "agreement": "The methods agree on the sign. In r²SCAN, PBEsol and RPBE the interface binds the guest. They span 0.08 eV, or 7% of the largest."}, "cohesion": {"method": "The cell is parted between its two materials by 13 Å of vacuum, with a dipole correction, and relaxed. The change in the work of separation is the guest's energy on the faces less that in its lowest form at the interface (Rice and Wang's measure), so a positive one strengthens it and a negative one embrittles it. This is ideal brittle parting, with no plasticity, and it matters only as far as the guest gathers there. r²SCAN relaxed 8 of the potential's forms on the faces. Places that would also send a loosely bound W atom of the face to the perfect crystal aren't counted. The two materials stay joined at the cell's second interface.", "lab_check": "This sort missed its lab check, of the sign of a guest's effect on adhesion. With the guest in the lowest form that counted on either face, r²SCAN (in some cases r²SCAN+rVV10) had the right sign in 12 of 13 cases where it lowers a measured adhesion, and in 6 of 11 where it raises one (3 of 11 before we found values on oxides' faces unsound, and stopped counting them). With the guest kept on the wire's face those were 9 of 13 and 9 of 11. Most of the measurements are loose, and a bare face can be far more reactive than a real one.", "with_the_guest_on_the_face_of_the_wire": {"form": "added, 1.4 Å beyond the outermost plane of the face of W", "r²SCAN": {"guest_to_neighbours_A": {"W": [1.9, 1.92]}, "largest_move_of_the_host_A": 0.35, "guest_Bader_charge_e": -0.5, "change_in_work_function_eV": 0.08, "segregation_energy_eV": -1.96}, "change_in_work_of_separation_eV_per_guest": {"r²SCAN": -0.74, "PBEsol": -0.63, "RPBE": -0.72}, "at_this_coverage": {"r²SCAN": {"J_m2": -0.15, "percent_of_the_clean_work": -5.8}}, "agreement": "The methods agree on the sign. In r²SCAN, PBEsol and RPBE it lowers the work of separation of the interface. They span 0.11 eV, or 15% of the largest."}, "with_the_guest_on_the_face_of_the_other_material": {"form": "added, 1.8 Å beyond the outermost plane of the face of TiN", "r²SCAN": {"guest_to_neighbours_A": {"Ti": [1.76]}, "largest_move_of_the_host_A": 0.24, "guest_Bader_charge_e": -0.53, "change_in_work_function_eV": 0.8, "segregation_energy_eV": -0.72}, "change_in_work_of_separation_eV_per_guest": {"r²SCAN": 0.49, "PBEsol": 0.78, "RPBE": 0.51}, "at_this_coverage": {"r²SCAN": {"J_m2": 0.1, "percent_of_the_clean_work": 3.8}}, "agreement": "The methods agree on the sign. In r²SCAN, PBEsol and RPBE it raises the work of this parting, which isn't the easiest. They span 0.29 eV, or 37% of the largest."}}, "structure": {"about": "The lowest form at the interface, relaxed in r²SCAN, in Å, from the guest outwards. The interface is normal to z.", "cell": [[6.338, 6.338, 0.0], [-6.338, 6.338, 0.0], [-0.325, -0.159, 23.253]], "atoms": "H 0.00 0.00 0.00; W 1.87 0.00 0.31; W 0.35 -1.59 -1.15; W 0.35 1.59 -1.15; Ti -1.00 0.00 2.41; N 1.17 0.00 2.42; W -1.21 0.00 -2.78; W -1.29 2.99 0.34; W -1.29 -2.99 0.34; N -1.02 -2.16 2.34; N -1.02 2.16 2.34; W 1.96 0.00 -2.77; Ti 1.06 -2.05 2.49; Ti 1.06 2.05 2.49; W -2.78 -1.57 -1.22; W -2.78 1.57 -1.23; W 1.91 -3.32 0.36; W 1.91 3.32 0.36; N -3.16 0.00 2.32; W 3.53 -1.59 -1.12; W 3.53 1.59 -1.12; W -4.05 0.00 0.33; Ti 3.28 0.00 2.59; W -1.21 -3.17 -2.77; W -1.21 3.17 -2.77; Ti -3.07 -2.07 2.47; Ti -3.07 2.07 2.47; N -0.99 0.00 4.49; W 1.95 -3.17 -2.75; W 1.95 3.17 -2.75; W 0.38 -1.59 -4.35; W 0.38 1.59 -4.35; N 3.26 2.08 2.62; N 3.26 -2.08 2.63; Ti 1.14 0.00 4.62; W 0.36 -4.78 -1.14; W 0.36 4.78 -1.14; N 1.17 -4.15 2.47; N 1.17 4.16 2.46; Ti -0.94 4.29 2.58; Ti -0.99 -2.12 4.53; Ti -0.94 -4.29 2.59; Ti -0.99 2.12 4.54; W 5.13 0.00 0.33; W -4.38 0.00 -2.78; N 1.12 2.11 4.61; N 1.12 -2.10 4.62; W -2.80 -1.59 -4.36; W -2.80 1.59 -4.37; Ti -3.11 0.00 4.51; N 3.24 0.00 4.67; W 3.54 -1.58 -4.31; W 3.54 1.58 -4.32; W 5.12 0.00 -2.77; Ti -5.28 0.00 2.58; N 5.34 0.00 2.49; N -3.09 -2.10 4.57; N -3.09 2.10 4.58; Ti 3.22 2.15 4.58; Ti 3.21 -2.15 4.59; W -1.21 0.00 -5.92; W 1.96 0.00 -5.92; Ti 1.17 4.19 4.57; Ti 1.17 -4.19 4.58; N -0.98 -4.22 4.64; N -0.98 4.22 4.64; W 0.37 -4.75 -4.33; W 0.37 4.75 -4.33; Ti -1.00 -0.01 6.65; N 1.13 0.00 6.71; W -1.21 3.17 -5.92; W -1.21 -3.17 -5.93; N -5.21 0.00 4.61; W 1.96 -3.17 -5.92; W 1.96 3.17 -5.92; N -0.98 2.11 6.69; Ti 5.34 0.00 4.65; N -0.97 -2.10 6.70; Ti 1.15 2.14 6.76; Ti 1.16 -2.11 6.78; N -3.10 0.00 6.67; W -4.38 0.00 -5.93; Ti 3.24 -0.01 6.81; W 0.37 -1.58 -7.51; W 0.37 1.59 -7.51; Ti -3.09 2.16 6.74; Ti -3.09 -2.15 6.75; N 3.24 2.10 6.76; N 3.24 -2.09 6.78; W 5.13 0.00 -5.92; N 1.13 -4.22 6.71; Ti -1.01 -4.19 6.75; N 1.12 4.23 6.71; Ti -1.02 4.21 6.77; W -2.79 1.58 -7.53; W -2.79 -1.58 -7.53; W 3.54 -1.59 -7.48; W 3.54 1.59 -7.49; Ti -5.19 -0.01 6.69; N 5.35 0.00 6.74; Ti 1.05 0.07 8.76; W 0.38 -4.75 -7.51; W 0.38 4.76 -7.51; N -1.02 0.00 8.86; Ti -0.94 2.06 8.79; Ti -0.91 -2.06 8.84; W -1.22 0.00 -9.09; N 1.15 2.18 8.89; N 1.16 -2.17 8.92; W 1.95 0.01 -9.06; Ti -3.10 0.01 8.75; N -3.10 -2.07 8.66; N -3.10 2.07 8.70; W -1.20 3.16 -9.08; W -1.20 -3.16 -9.08; N 3.24 -0.03 9.15; Ti 3.24 2.04 8.92; Ti 3.24 -2.08 8.93; W 1.95 -3.18 -9.07; W 1.96 3.18 -9.08; Ti 1.09 -4.28 8.79; Ti 1.06 4.27 8.83; N -1.01 -4.15 8.89; N -1.02 4.16 8.91; W -4.37 0.00 -9.09; N -5.18 0.00 8.88; Ti 5.43 0.07 8.79; W 5.14 0.01 -9.06; W 0.36 -1.58 -10.70; W 0.37 1.58 -10.72; W -1.48 -0.15 11.02; W -2.79 1.59 -10.74; W -2.79 -1.59 -10.74; W 3.55 -1.61 -10.56; W 1.87 -0.22 11.14; W 3.54 1.62 -10.62; W 1.62 2.88 11.02; W -1.55 3.21 11.05; W 1.68 -3.14 11.06; W -1.50 -3.46 11.02; W 0.40 4.76 -10.70; W 0.39 -4.76 -10.71; W -4.75 -0.15 11.02; W 4.57 -0.20 11.16"}, "run_times": ["relaxations with the learned potential PET-MAD, which propose the guest's sites, 4 runs (128 to 143 atoms): 104 to 453 s each on 16 vCPUs (AMD EPYC, Intel Xeon).", "r²SCAN relaxation, 20 runs (128 to 144 atoms): 126 to 1,442 s each on 8 vCPUs (AMD EPYC, Intel Xeon).", "r²SCAN single point, with a search for lower electronic states, in the DFT code, 3 runs (128 to 143 atoms): 486 to 674 s each on 16 vCPUs (AMD EPYC, Intel Xeon).", "PBEsol stresses of the perfect crystal, for its lattice, in the DFT code (1 atoms): 4 s on 16 vCPUs (AMD EPYC).", "PBEsol single point, with a search for lower electronic states, in the DFT code, 7 runs (129 to 144 atoms): 15 to 63 s each on one H100.", "PBEsol single point, with a search for lower electronic states, in the DFT code (128 atoms): 142 s on 16 vCPUs (Intel Xeon).", "RPBE stresses of the perfect crystal, for its lattice, in the DFT code (1 atoms): 5 s on 16 vCPUs (AMD EPYC).", "RPBE single point, with a search for lower electronic states, in the DFT code, 8 runs (128 to 144 atoms): 15 to 46 s each on one H100.", "r²SCAN single point, with a search for lower electronic states, in the DFT code, 11 runs (143 to 144 atoms): 50 to 129 s each on one H100.", "r²SCAN relaxation, 14 runs (142 to 144 atoms): 21 to 52 s each on one H100."]}